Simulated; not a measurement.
{"series": "recombinative desorption, as the crystal changes (reaction: H* + H* → H₂(g); face: (001)-2×1; cover of the other sites: H; site: the two atoms of one dimer; strain: strained by +1.5% in its plane)", "what_changes": "the crystal", "about": "These values are gathered from the members' own records, and the series may have further members that aren't given here. A pair of members is compared in the methods that have both. The methods disagree on it if two put it in opposite orders, each by more than any stated margin, and it's otherwise too close to tell if one is within that margin. Signs are counted likewise. A percentage is null where the mean size is within the margin. Agreement between methods doesn't show that they're right.", "quantities": [{"quantity": "the barrier from the lowest earlier minimum on the surface to the saddle, in eV", "methods_and_checks": ["Plane-wave PAW DFT on slabs in the DFT code, with no zero-point terms. A learned potential proposed the structures, r²SCAN+rVV10 converged them, and any other method is a single point on those. This sort of step missed our check against measurements. Against 6 measured barriers to the desorption of H₂ from Si, Ge and diamond, and of HCl and HBr from Ge, with zero-point terms added and the lowest of our mechanisms for each, r²SCAN+rVV10 was off by 0.33 eV on average (15% of their mean size), and too high in 4. On the same structures the error was 0.34 eV (15%) in HSE06-D3(BJ), 0.43 eV (19%) in rev-vdW-DF2, 0.49 eV (21%) in RPBE. Of 8 differences over 0.3 eV between those cases, r²SCAN+rVV10 had the right sign in 8, and was off by 0.63 eV (39%) on average. Most of the references rest on desorption peaks with an assumed prefactor, and are uncertain by about 15%. The largest misses, on diamond, are each for one mechanism. RPBE has no dispersion term, so can put a state that dispersion binds, as it does a large adsorbed molecule, far too high. The methods' agreement is therefore also counted without it. A value “on a cluster” is a hybrid's on the slab, corrected to the named method on a cluster that is cut from it, and so isn't independent of that hybrid's."], "members": [{"member": "Ge, at the two atoms of one dimer (Ge–H and Ge–H)", "r²SCAN+rVV10": 2.1, "HSE06-D3(BJ)": 2.15, "rev-vdW-DF2": 1.78, "RPBE": 1.86, "ωB97M-V on a cluster": 2.49}, {"member": "Si, at the two atoms of one dimer (Si–H and Si–H)", "r²SCAN+rVV10": 2.68, "CCSD(T) on a cluster": 2.87, "HSE06-D3(BJ)": 2.64, "rev-vdW-DF2": 2.51, "RPBE": 2.53, "ωB97M-V on a cluster": 2.85}], "agreement": {"margin": 0.03, "all methods but RPBE and ωB97M-V on a cluster and CCSD(T) on a cluster": {"on_each_member's_sign": {"agree": 2, "disagree": 0}, "on_each_pair's_order": {"agree": 1, "disagree": 0}}, "all methods": {"on_each_member's_sign": {"agree": 2, "disagree": 0}, "on_each_pair's_order": {"agree": 1, "disagree": 0}}, "HSE06-D3(BJ) against r²SCAN+rVV10": {"on_each_member's_sign": {"agree": 2, "disagree": 0}, "on_each_pair's_order": {"agree": 1, "disagree": 0}, "mean_difference": 0.005, "mean_absolute_difference_as_percent_of_the_mean_size": 1.9, "mean_absolute_difference_in_changes_between_members_as_percent_of_their_mean_size": 15.5}, "rev-vdW-DF2 against r²SCAN+rVV10": {"on_each_member's_sign": {"agree": 2, "disagree": 0}, "on_each_pair's_order": {"agree": 1, "disagree": 0}, "mean_difference": -0.245, "mean_absolute_difference_as_percent_of_the_mean_size": 10.3, "mean_absolute_difference_in_changes_between_members_as_percent_of_their_mean_size": 25.9}, "RPBE against r²SCAN+rVV10": {"on_each_member's_sign": {"agree": 2, "disagree": 0}, "on_each_pair's_order": {"agree": 1, "disagree": 0}, "mean_difference": -0.195, "mean_absolute_difference_as_percent_of_the_mean_size": 8.2, "mean_absolute_difference_in_changes_between_members_as_percent_of_their_mean_size": 15.5}, "ωB97M-V on a cluster against r²SCAN+rVV10": {"on_each_member's_sign": {"agree": 2, "disagree": 0}, "on_each_pair's_order": {"agree": 1, "disagree": 0}, "mean_difference": 0.28, "mean_absolute_difference_as_percent_of_the_mean_size": 11.7, "mean_absolute_difference_in_changes_between_members_as_percent_of_their_mean_size": 37.9}}}, {"quantity": "the largest rise on the whole way from the reactants to the products, any desorption included, in eV", "methods_and_checks": ["Plane-wave PAW DFT on slabs in the DFT code, with no zero-point terms. A learned potential proposed the structures, r²SCAN+rVV10 converged them, and any other method is a single point on those. This sort of step missed our check against measurements. Against 6 measured barriers to the desorption of H₂ from Si, Ge and diamond, and of HCl and HBr from Ge, with zero-point terms added and the lowest of our mechanisms for each, r²SCAN+rVV10 was off by 0.33 eV on average (15% of their mean size), and too high in 4. On the same structures the error was 0.34 eV (15%) in HSE06-D3(BJ), 0.43 eV (19%) in rev-vdW-DF2, 0.49 eV (21%) in RPBE. Of 8 differences over 0.3 eV between those cases, r²SCAN+rVV10 had the right sign in 8, and was off by 0.63 eV (39%) on average. Most of the references rest on desorption peaks with an assumed prefactor, and are uncertain by about 15%. The largest misses, on diamond, are each for one mechanism. RPBE has no dispersion term, so can put a state that dispersion binds, as it does a large adsorbed molecule, far too high. The methods' agreement is therefore also counted without it. A value “on a cluster” is a hybrid's on the slab, corrected to the named method on a cluster that is cut from it, and so isn't independent of that hybrid's."], "members": [{"member": "Ge, at the two atoms of one dimer (Ge–H and Ge–H)", "r²SCAN+rVV10": 2.1, "HSE06-D3(BJ)": 2.15, "rev-vdW-DF2": 1.78, "RPBE": 1.86, "ωB97M-V on a cluster": 2.49}, {"member": "Si, at the two atoms of one dimer (Si–H and Si–H)", "r²SCAN+rVV10": 2.68, "CCSD(T) on a cluster": 2.87, "HSE06-D3(BJ)": 2.64, "rev-vdW-DF2": 2.51, "RPBE": 2.53, "ωB97M-V on a cluster": 2.85}], "agreement": {"margin": 0.03, "all methods but RPBE and ωB97M-V on a cluster and CCSD(T) on a cluster": {"on_each_member's_sign": {"agree": 2, "disagree": 0}, "on_each_pair's_order": {"agree": 1, "disagree": 0}}, "all methods": {"on_each_member's_sign": {"agree": 2, "disagree": 0}, "on_each_pair's_order": {"agree": 1, "disagree": 0}}, "HSE06-D3(BJ) against r²SCAN+rVV10": {"on_each_member's_sign": {"agree": 2, "disagree": 0}, "on_each_pair's_order": {"agree": 1, "disagree": 0}, "mean_difference": 0.005, "mean_absolute_difference_as_percent_of_the_mean_size": 1.9, "mean_absolute_difference_in_changes_between_members_as_percent_of_their_mean_size": 15.5}, "rev-vdW-DF2 against r²SCAN+rVV10": {"on_each_member's_sign": {"agree": 2, "disagree": 0}, "on_each_pair's_order": {"agree": 1, "disagree": 0}, "mean_difference": -0.245, "mean_absolute_difference_as_percent_of_the_mean_size": 10.3, "mean_absolute_difference_in_changes_between_members_as_percent_of_their_mean_size": 25.9}, "RPBE against r²SCAN+rVV10": {"on_each_member's_sign": {"agree": 2, "disagree": 0}, "on_each_pair's_order": {"agree": 1, "disagree": 0}, "mean_difference": -0.195, "mean_absolute_difference_as_percent_of_the_mean_size": 8.2, "mean_absolute_difference_in_changes_between_members_as_percent_of_their_mean_size": 15.5}, "ωB97M-V on a cluster against r²SCAN+rVV10": {"on_each_member's_sign": {"agree": 2, "disagree": 0}, "on_each_pair's_order": {"agree": 1, "disagree": 0}, "mean_difference": 0.28, "mean_absolute_difference_as_percent_of_the_mean_size": 11.7, "mean_absolute_difference_in_changes_between_members_as_percent_of_their_mean_size": 37.9}}}, {"quantity": "the reaction energy, in eV", "methods_and_checks": ["Plane-wave PAW DFT on slabs in the DFT code, with no zero-point terms. A learned potential proposed the structures, r²SCAN+rVV10 converged them, and any other method is a single point on those. This sort of step missed our check against measurements. Against 6 measured barriers to the desorption of H₂ from Si, Ge and diamond, and of HCl and HBr from Ge, with zero-point terms added and the lowest of our mechanisms for each, r²SCAN+rVV10 was off by 0.33 eV on average (15% of their mean size), and too high in 4. On the same structures the error was 0.34 eV (15%) in HSE06-D3(BJ), 0.43 eV (19%) in rev-vdW-DF2, 0.49 eV (21%) in RPBE. Of 8 differences over 0.3 eV between those cases, r²SCAN+rVV10 had the right sign in 8, and was off by 0.63 eV (39%) on average. Most of the references rest on desorption peaks with an assumed prefactor, and are uncertain by about 15%. The largest misses, on diamond, are each for one mechanism. RPBE has no dispersion term, so can put a state that dispersion binds, as it does a large adsorbed molecule, far too high. The methods' agreement is therefore also counted without it. A value “on a cluster” is a hybrid's on the slab, corrected to the named method on a cluster that is cut from it, and so isn't independent of that hybrid's."], "members": [{"member": "Ge, at the two atoms of one dimer (Ge–H and Ge–H)", "r²SCAN+rVV10": 1.4, "HSE06-D3(BJ)": 1.4, "rev-vdW-DF2": 0.97, "RPBE": 0.87, "ωB97M-V on a cluster": 1.51}, {"member": "Si, at the two atoms of one dimer (Si–H and Si–H)", "r²SCAN+rVV10": 2.21, "CCSD(T) on a cluster": 2.16, "HSE06-D3(BJ)": 2.18, "rev-vdW-DF2": 1.96, "RPBE": 1.86, "ωB97M-V on a cluster": 2.3}], "agreement": {"margin": 0.03, "all methods but RPBE and ωB97M-V on a cluster and CCSD(T) on a cluster": {"on_each_member's_sign": {"agree": 2, "disagree": 0}, "on_each_pair's_order": {"agree": 1, "disagree": 0}}, "all methods": {"on_each_member's_sign": {"agree": 2, "disagree": 0}, "on_each_pair's_order": {"agree": 1, "disagree": 0}}, "HSE06-D3(BJ) against r²SCAN+rVV10": {"on_each_member's_sign": {"agree": 2, "disagree": 0}, "on_each_pair's_order": {"agree": 1, "disagree": 0}, "mean_difference": -0.015, "mean_absolute_difference_as_percent_of_the_mean_size": 0.8, "mean_absolute_difference_in_changes_between_members_as_percent_of_their_mean_size": 3.7}, "rev-vdW-DF2 against r²SCAN+rVV10": {"on_each_member's_sign": {"agree": 2, "disagree": 0}, "on_each_pair's_order": {"agree": 1, "disagree": 0}, "mean_difference": -0.34, "mean_absolute_difference_as_percent_of_the_mean_size": 18.8, "mean_absolute_difference_in_changes_between_members_as_percent_of_their_mean_size": 22.2}, "RPBE against r²SCAN+rVV10": {"on_each_member's_sign": {"agree": 2, "disagree": 0}, "on_each_pair's_order": {"agree": 1, "disagree": 0}, "mean_difference": -0.44, "mean_absolute_difference_as_percent_of_the_mean_size": 24.4, "mean_absolute_difference_in_changes_between_members_as_percent_of_their_mean_size": 22.2}, "ωB97M-V on a cluster against r²SCAN+rVV10": {"on_each_member's_sign": {"agree": 2, "disagree": 0}, "on_each_pair's_order": {"agree": 1, "disagree": 0}, "mean_difference": 0.1, "mean_absolute_difference_as_percent_of_the_mean_size": 5.5, "mean_absolute_difference_in_changes_between_members_as_percent_of_their_mean_size": 2.5}}}]}